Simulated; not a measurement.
{"formula": "GdSbTe", "space_group": "P4/nmm", "property": "magnetic ground state among collinear orders", "method": {"name": "r²SCAN+rVV10", "program": "dft", "known_error": "On compounds whose moments are Gd's in our tests, it told rightly whether a magnet has a net moment or is an antiferromagnet in 74 of 88, and gave a net moment to 14 of the 68 antiferromagnets. Its competing phases and elements may have used any of our builds. Put on one zero, their energies agreed within 0.13 meV per atom in nine of ten, but about one magnetic run in fifty ended in another state."}, "notes": ["The moments are spins alone, and a site's is that within a sphere whose radius is about 0.4 of its atom's shortest bond."], "caution": "Some of these results are doubtful; see the notes after them.", "structure": {"origin_choice": 2, "cell": {"a": 4.267, "c": 9.335}, "sites": [["Gd", "2c", 0.25, 0.25, 0.2768], ["Sb", "2a", 0.75, 0.25, 0], ["Te", "2c", 0.25, 0.25, 0.6242]], "relaxed_in": "r²SCAN+rVV10", "starting_structure": "a calculated one from the Alexandria database"}, "values": {"magnetic_order": "antiferromagnetic", "kind_of_order_is_decided_in_this_method": true, "net_moment_μB_per_formula_unit": 0.0, "site_moments_μB": {"Gd": [7.07, -7.07]}, "with_spin_orbit": {"sizes_of_spin_moments_μB": {"Gd": 7.04}}, "without_it_on_the_same_k_points": {"sizes_of_spin_moments_μB": {"Gd": 7.07}}, "list_of_orders": [{"order": "the ground state's order (spins opposed in half of the Gd–Gd pairs at 4.27 Å, half at 5.15 Å, half at 5.98 Å and all at 6.03 Å)", "energy_meV_per_magnetic_atom": -6.0}, {"order": "spins opposed in none of the Gd–Gd pairs at 4.27 Å, none at 5.15 Å, all at 5.98 Å and none at 6.03 Å", "energy_meV_per_magnetic_atom": -5.6}, {"order": "spins opposed in none of the Gd–Gd pairs at 4.27 Å, all at 5.15 Å, all at 5.98 Å and none at 6.03 Å", "energy_meV_per_magnetic_atom": -2.8}, {"order": "spins opposed in all of the Gd–Gd pairs at 4.27 Å, half at 5.15 Å, half at 5.98 Å and none at 6.03 Å", "energy_meV_per_magnetic_atom": -1.1}, {"order": "parallel spins", "energy_meV_per_magnetic_atom": 0}]}, "ground_state": {"method": "r²SCAN+rVV10", "program": "dft", "energy_above_hull_meV_per_atom": 0}, "notes_on_the_results": {"notes": ["The values with spin–orbit coupling rest on a further run, with no atom moved and the spins started along c. All the others leave it out. ", "By their coarse meshes of k-points, the list's energies can be several meV off.", "Spins are opposed in half of the Gd–Gd pairs at 4.27 Å and in half at 5.15 Å. The spins form (100) layers 2.1 Å apart, two up and two down. The pairs that Te bridges at over 140° are Gd–Te–Gd at 6.03 Å (146°), all opposed.", "This is the lowest state found from six collinear starts. The list's distances and energies, per Gd, are from rougher runs with fewer k-points, on the structure relaxed from parallel spins. With the full k-points, and relaxed only where that promised a gain, this state lies 5.6 meV per Gd below parallel spins. Relaxing this order promised next to no gain, so its structure is the one to which the parallel start relaxed. The list leaves out further states, from +2.1 up.", "r²SCAN+rVV10 can choose the wrong magnetic order in a metal."]}}